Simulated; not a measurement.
{"formula": "Rb2PrSmSe4", "space_group": "P2/m", "property": "effective masses", "method": {"name": "r²SCAN+rVV10 without spin–orbit coupling or phonons, as the bare bands' conductivity masses, averaged over each edge's carriers at 300 K", "program": "Our DFT code and BoltzTraP2 26.3.1", "known_error": "We have no test with 4f electrons in the core, and in our tests against HSE06 with spin–orbit coupling, r²SCAN's mean masses were 8% off for the electrons of 12 semiconductors and 13% off for the holes of nine, which were mostly too light."}, "notes": ["A carrier's mass is the harmonic mean over directions.", "The distance to the next band is the least at one k-point, among the states within 0.1 eV of the edge.", "Real 4f levels, which are left out, can lie within the gap, and then take the place of a band edge.", "Coordinates of k are in the reciprocal axes of the conventional cell.", "The remaining notes are on the crystal's structure and ground state.", "Pr and Sm are calculated as trivalent, with their 4f electrons held in the core, so those moments and levels are left out. Their PAW files are pslibrary's, regenerated with an added f projector that was set by agreement with VASP.", "Sm's empty 4f level may really lie below the conduction band, and narrow the gap.", "The gap in r²SCAN+rVV10 is usually too narrow, unless a real 4f level lies inside it."], "values": {"electron_mass_mₑ": 0.56, "electron_masses_by_direction_mₑ": {"along b": 0.49, "at 4° from a": 0.5, "at 4° from the normal to the ab plane": 0.74}, "electron_density_of_states_mass_mₑ": 1.1, "effective_density_of_conduction_states_at_300_K_per_cm3": 2.7e+19, "conduction_bottom_at": "zone-boundary point k = (0.5, 0.5, −0.5)", "distance_to_the_next_conduction_band_eV": 0.02, "hole_mass_mₑ": 0.75, "hole_masses_by_direction_mₑ": {"along a": 0.54, "along b": 0.55, "normal to the ab plane": 3.0}, "hole_density_of_states_mass_mₑ": 1.4, "effective_density_of_valence_states_at_300_K_per_cm3": 4.4e+19, "valence_top_at": "Γ", "distance_to_the_next_valence_band_eV": 0.0}, "structure": {"cell": {"a": 7.49, "b": 4.323, "c": 8.297, "beta": 107.5}, "sites": [["Rb", "1a", 0, 0, 0], ["Rb", "1e", 0.5, 0.5, 0], ["Pr", "1f", 0, 0.5, 0.5], ["Sm", "1g", 0.5, 0, 0.5], ["Se", "2m", 0.2395, 0, 0.7043], ["Se", "2n", 0.2706, 0.5, 0.2979]], "relaxed_in": "r²SCAN+rVV10", "starting_structure": "a calculated one from the Alexandria database"}, "ground_state": {"method": "r²SCAN+rVV10", "program": "our DFT code", "energy_above_hull_meV_per_atom": 2, "magnetic_order_without_4f_moments": "none"}, "notes_on_the_results": {"notes": ["The conduction band comes within 0.02 eV of its bottom at Γ too.", "Two bands meet at the valence top, to within 5 meV."]}, "run_times": {"this_property": ["Our DFT code, r²SCAN+rVV10 single point with band energies (8 atoms, 36 k-points, bands at 64 k-points): 21 s on 4 vCPUs (Intel Xeon).", "Our DFT code, r²SCAN+rVV10 single point with band energies, 5 runs (8 atoms, 36 k-points): from 10 s (bands at 113 k-points) to 20 s (bands at 265 k-points) on 16 vCPUs (Intel Xeon), summing to 82 s.", "BoltzTraP2, band interpolation and Boltzmann transport (8 atoms, 6 bands, 688 irreducible k-points): 23 s on 4 vCPUs (AMD EPYC).", "Together these used 25 vCPU-minutes."]}}